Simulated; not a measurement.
{"material": "amorphous Ga₀.₇Ba₀.₃O₁.₃₅ on GaN", "family": "amorphous insulators on GaN and silicon carbide", "design": {"channel": "GaN", "host": "Ga", "guest": "Ba", "share": 0.3, "nitrogen": 0}, "what": "one periodic stack of amorphous Ga₀.₇Ba₀.₃O₁.₃₅ and GaN(0001), with two interfaces", "formula": "Ba15Ga156H18N120O78", "method": "Quenched from the melt with the learned potential PET-MAD, and partly relaxed in r²SCAN with the channel's inner planes held. The barriers use this stack's line-up, HSE06 edges for the channel, and dielectric-dependent PBE0 edges for the vibrating glass. The channel is two mirrored halves, whose backs are capped with hydrogen and face each other across a gap.", "check_against_measurements": {"summary": "Barriers for holes were compared with 18 photoemission values from three groups, mostly of simple oxides on GaN. A change of insulator within one group's values was 0.63 eV off, against 1.03 eV for predicting no change, but among the metal oxides alone it was hardly better than predicting no change. Barriers for electrons failed the same check (1.6 eV off, no better than no change), and oxynitrides, the interface's own dipole and the other properties are unchecked.", "properties": {"barrier for holes": {"bar": "missed, with an error in a change of 0.63 eV, where 0.5 was allowed and predicting no change gives 1.03", "least_change_taken_as_resolved": "0.65 eV"}}, "failed": {"barrier for electrons": "an error in a change of 1.63 eV, against a bar of 0.50 and 1.60 for predicting no change"}}, "known_limit": "Against 12 measured cases on GaN and SiC, ten of this method's conduction edges were within about 0.8 eV, as often high as low. MgO's was about 3 eV too low, and that of an oxide of Al and Ti 1.5 eV too high. So a change in the barrier for electrons between insulators was no better than predicting none.", "caveats": ["By our own rule, a cell is partly crystallised if its cations' strongest Bragg peak is over half a perfect crystal's. Glassy ones have 0.15 to 0.4 of it, and some lie between.", "The hybrid's gaps of these glasses can miss those of real films by about 2 eV either way. Silica's is 9.9 eV against a measured 8.9 (Afanas'ev and Stesmans, 2000), and MgO's barriers on GaN are 2.3 eV for holes and 0.1 for electrons, against a measured 1.2 and 2.8 (Supardan and colleagues, 2019)."], "against_photoemission": "This very pair wasn't compared. In the check's Ga₂O₃ on GaN, the insulator's conduction edge over the channel's valence edge is 0.38 eV below one group's measured value, and the barrier for holes is within 0.1 eV of one group's measured value. This design may miss by another amount.", "quench_ps": 13.8, "partly_crystallised": false, "strongest_bragg_peak_of_the_cations": 0.169, "barriers_ev": {"electrons": 0.973, "holes": 0.937}, "r2scan_gap_at_one_k_point_ev": 1.984, "largest_force_left_ev_angstrom": 0.081, "structure_from_learned_potential": {"lattice_angstrom": [[9.567, 5.524, 0.0], [-9.567, 5.524, 0.0], [0.0, 0.0, 50.242]], "sites_fractional": [["Ga", 0.9972, 0.5019, 0.5573], ["Ga", 0.1626, 0.8297, 0.5606], ["Ga", 0.9994, 0.9986, 0.5581], ["Ga", 0.1618, 0.3332, 0.5577], ["Ga", 0.3305, 0.6626, 0.5594], ["Ga", 0.33, 0.1704, 0.5606], ["Ga", 0.5016, 0.501, 0.5594], ["Ga", 0.662, 0.8324, 0.5485], ["Ga", 0.4949, 0.9991, 0.56], ["Ga", 0.6599, 0.3278, 0.5582], ["Ga", 0.834, 0.6644, 0.5588], ["Ga", 0.8294, 0.1673, 0.5602], ["N", 0.167, 0.6668, 0.5455], ["N", 0.3277, 0.0004, 0.5472], ["N", 0.1628, 0.1667, 0.5455], ["N", 0.3334, 0.4988, 0.5464], ["N", 0.4943, 0.8318, 0.545], ["N", 0.4947, 0.3334, 0.5454], ["N", 0.6687, 0.6675, 0.5449], ["N", 0.8314, 0.0007, 0.5457], ["N", 0.6619, 0.1614, 0.546], ["N", 0.8277, 0.497, 0.5452], ["N", 0.9987, 0.8311, 0.5461], ["N", 0.9953, 0.333, 0.5454], ["Ga", 0.1667, 0.6671, 0.507], ["Ga", 0.3319, 0.0004, 0.508], ["Ga", 0.1675, 0.1672, 0.507], ["Ga", 0.3336, 0.4999, 0.5073], ["Ga", 0.4959, 0.8334, 0.5058], ["Ga", 0.4986, 0.3326, 0.5071], ["Ga", 0.6671, 0.6637, 0.5057], ["Ga", 0.8363, 0.0034, 0.506], ["Ga", 0.666, 0.1658, 0.5073], ["Ga", 0.8324, 0.4991, 0.5067], ["Ga", 0.0005, 0.8328, 0.5072], ["Ga", 0.9995, 0.3334, 0.5069], ["N", 0.0, 0.5, 0.494], ["N", 0.1667, 0.8333, 0.494], ["N", 0.0, 0.0, 0.494], ["N", 0.1667, 0.3333, 0.494], ["N", 0.3333, 0.6667, 0.494], ["N", 0.3333, 0.1667, 0.494], ["N", 0.5, 0.5, 0.494], ["N", 0.6667, 0.8333, 0.494], ["N", 0.5, 0.0, 0.494], ["N", 0.6667, 0.3333, 0.494], ["N", 0.8333, 0.6667, 0.494], ["N", 0.8333, 0.1667, 0.494], ["Ga", 0.0, 0.5, 0.4551], ["Ga", 0.1667, 0.8333, 0.4551], ["Ga", 0.0, 0.0, 0.4551], ["Ga", 0.1667, 0.3333, 0.4551], ["Ga", 0.3333, 0.6667, 0.4551], ["Ga", 0.3333, 0.1667, 0.4551], ["Ga", 0.5, 0.5, 0.4551], ["Ga", 0.6667, 0.8333, 0.4551], ["Ga", 0.5, 0.0, 0.4551], ["Ga", 0.6667, 0.3333, 0.4551], ["Ga", 0.8333, 0.6667, 0.4551], ["Ga", 0.8333, 0.1667, 0.4551], ["N", 0.1667, 0.6667, 0.4423], ["N", 0.3333, 1.0, 0.4423], ["N", 0.1667, 0.1667, 0.4423], ["N", 0.3333, 0.5, 0.4423], ["N", 0.5, 0.8333, 0.4423], ["N", 0.5, 0.3333, 0.4423], ["N", 0.6667, 0.6667, 0.4423], ["N", 0.8333, 1.0, 0.4423], ["N", 0.6667, 0.1667, 0.4423], ["N", 0.8333, 0.5, 0.4423], ["N", 0.0, 0.8333, 0.4423], ["N", 1.0, 0.3333, 0.4423], ["Ga", 0.1667, 0.6667, 0.4034], ["Ga", 0.3333, 1.0, 0.4034], ["Ga", 0.1667, 0.1667, 0.4034], ["Ga", 0.3333, 0.5, 0.4034], ["Ga", 0.5, 0.8333, 0.4034], ["Ga", 0.5, 0.3333, 0.4034], ["Ga", 0.6667, 0.6667, 0.4034], ["Ga", 0.8333, 1.0, 0.4034], ["Ga", 0.6667, 0.1667, 0.4034], ["Ga", 0.8333, 0.5, 0.4034], ["Ga", 0.0, 0.8333, 0.4034], ["Ga", 1.0, 0.3333, 0.4034], ["N", 0.0, 0.5, 0.3906], ["N", 0.1667, 0.8333, 0.3906], ["N", 0.0, 0.0, 0.3906], ["N", 0.1667, 0.3333, 0.3906], ["N", 0.3333, 0.6667, 0.3906], ["N", 0.3333, 0.1667, 0.3906], ["N", 0.5, 0.5, 0.3906], ["N", 0.6667, 0.8333, 0.3906], ["N", 0.5, 0.0, 0.3906], ["N", 0.6667, 0.3333, 0.3906], ["N", 0.8333, 0.6667, 0.3906], ["N", 0.8333, 0.1667, 0.3906], ["Ga", 0.0, 0.5, 0.3517], ["Ga", 0.1667, 0.8333, 0.3517], ["Ga", 0.0, 0.0, 0.3517], ["Ga", 0.1667, 0.3333, 0.3517], ["Ga", 0.3333, 0.6667, 0.3517], ["Ga", 0.3333, 0.1667, 0.3517], ["Ga", 0.5, 0.5, 0.3517], ["Ga", 0.6667, 0.8333, 0.3517], ["Ga", 0.5, 0.0, 0.3517], ["Ga", 0.6667, 0.3333, 0.3517], ["Ga", 0.8333, 0.6667, 0.3517], ["Ga", 0.8333, 0.1667, 0.3517], ["N", 0.1667, 0.6667, 0.3389], ["N", 0.3333, 1.0, 0.3389], ["N", 0.1667, 0.1667, 0.3389], ["N", 0.3333, 0.5, 0.3389], ["N", 0.5, 0.8333, 0.3389], ["N", 0.5, 0.3333, 0.3389], ["N", 0.6667, 0.6667, 0.3389], ["N", 0.8333, 1.0, 0.3389], ["N", 0.6667, 0.1667, 0.3389], ["N", 0.8333, 0.5, 0.3389], ["N", 0.0, 0.8333, 0.3389], ["N", 1.0, 0.3333, 0.3389], ["H", 0.3333, 1.0, 0.3186], ["H", 0.1667, 0.1667, 0.3186], ["H", 0.3333, 0.5, 0.3186], ["H", 0.5, 0.8333, 0.3186], ["H", 0.6667, 0.6667, 0.3186], ["H", 0.6667, 0.1667, 0.3186], ["H", 0.8333, 0.5, 0.3186], ["H", 0.0, 0.8333, 0.3186], ["H", 1.0, 0.3333, 0.3186], ["Ga", 0.0045, 0.5023, 0.999], ["Ga", 0.1692, 0.8349, 0.0003], ["Ga", 0.0021, 0.0055, 0.9969], ["Ga", 0.1726, 0.3349, 0.9986], ["Ga", 0.333, 0.6678, 0.0015], ["Ga", 0.3358, 0.1651, 0.0011], ["Ga", 0.5057, 0.5031, 0.0001], ["Ga", 0.6667, 0.833, 0.0007], ["Ga", 0.5031, 0.001, 0.9983], ["Ga", 0.6722, 0.3363, 0.0095], ["Ga", 0.8336, 0.6707, 0.9985], ["Ga", 0.8409, 0.1747, 0.9993], ["N", 0.1656, 0.6668, 0.0138], ["N", 0.3384, 1.0, 0.0128], ["N", 0.1678, 0.1669, 0.012], ["N", 0.3367, 0.4992, 0.013], ["N", 0.5011, 0.8363, 0.0132], ["N", 0.5032, 0.335, 0.0136], ["N", 0.6699, 0.6682, 0.0131], ["N", 0.8378, 0.0049, 0.0119], ["N", 0.6697, 0.1669, 0.0133], ["N", 0.8381, 0.5056, 0.0133], ["N", 0.0006, 0.8392, 0.0114], ["N", 0.0074, 0.3377, 0.012], ["Ga", 0.1666, 0.6667, 0.0518], ["Ga", 0.3342, 0.9992, 0.0515], ["Ga", 0.1655, 0.1663, 0.0511], ["Ga", 0.3332, 0.4995, 0.0515], ["Ga", 0.5001, 0.8337, 0.0516], ["Ga", 0.498, 0.3338, 0.0528], ["Ga", 0.6674, 0.6669, 0.0516], ["Ga", 0.8349, 0.0006, 0.0509], ["Ga", 0.6667, 0.1633, 0.0525], ["Ga", 0.8373, 0.5042, 0.0525], ["Ga", 0.0002, 0.8351, 0.0507], ["Ga", 0.0016, 0.3343, 0.0511], ["N", 0.0, 0.5, 0.0644], ["N", 0.1667, 0.8333, 0.0644], ["N", 0.0, 0.0, 0.0644], ["N", 0.1667, 0.3333, 0.0644], ["N", 0.3333, 0.6667, 0.0644], ["N", 0.3333, 0.1667, 0.0644], ["N", 0.5, 0.5, 0.0644], ["N", 0.6667, 0.8333, 0.0644], ["N", 0.5, 0.0, 0.0644], ["N", 0.6667, 0.3333, 0.0644], ["N", 0.8333, 0.6667, 0.0644], ["N", 0.8333, 0.1667, 0.0644], ["Ga", 0.0, 0.5, 0.1034], ["Ga", 0.1667, 0.8333, 0.1034], ["Ga", 0.0, 0.0, 0.1034], ["Ga", 0.1667, 0.3333, 0.1034], ["Ga", 0.3333, 0.6667, 0.1034], ["Ga", 0.3333, 0.1667, 0.1034], ["Ga", 0.5, 0.5, 0.1034], ["Ga", 0.6667, 0.8333, 0.1034], ["Ga", 0.5, 0.0, 0.1034], ["Ga", 0.6667, 0.3333, 0.1034], ["Ga", 0.8333, 0.6667, 0.1034], ["Ga", 0.8333, 0.1667, 0.1034], ["N", 0.1667, 0.6667, 0.1161], ["N", 0.3333, 1.0, 0.1161], ["N", 0.1667, 0.1667, 0.1161], ["N", 0.3333, 0.5, 0.1161], ["N", 0.5, 0.8333, 0.1161], ["N", 0.5, 0.3333, 0.1161], ["N", 0.6667, 0.6667, 0.1161], ["N", 0.8333, 1.0, 0.1161], ["N", 0.6667, 0.1667, 0.1161], ["N", 0.8333, 0.5, 0.1161], ["N", 0.0, 0.8333, 0.1161], ["N", 1.0, 0.3333, 0.1161], ["Ga", 0.1667, 0.6667, 0.1551], ["Ga", 0.3333, 1.0, 0.1551], ["Ga", 0.1667, 0.1667, 0.1551], ["Ga", 0.3333, 0.5, 0.1551], ["Ga", 0.5, 0.8333, 0.1551], ["Ga", 0.5, 0.3333, 0.1551], ["Ga", 0.6667, 0.6667, 0.1551], ["Ga", 0.8333, 1.0, 0.1551], ["Ga", 0.6667, 0.1667, 0.1551], ["Ga", 0.8333, 0.5, 0.1551], ["Ga", 0.0, 0.8333, 0.1551], ["Ga", 1.0, 0.3333, 0.1551], ["N", 0.0, 0.5, 0.1678], ["N", 0.1667, 0.8333, 0.1678], ["N", 0.0, 0.0, 0.1678], ["N", 0.1667, 0.3333, 0.1678], ["N", 0.3333, 0.6667, 0.1678], ["N", 0.3333, 0.1667, 0.1678], ["N", 0.5, 0.5, 0.1678], ["N", 0.6667, 0.8333, 0.1678], ["N", 0.5, 0.0, 0.1678], ["N", 0.6667, 0.3333, 0.1678], ["N", 0.8333, 0.6667, 0.1678], ["N", 0.8333, 0.1667, 0.1678], ["Ga", 0.0, 0.5, 0.2068], ["Ga", 0.1667, 0.8333, 0.2068], ["Ga", 0.0, 0.0, 0.2068], ["Ga", 0.1667, 0.3333, 0.2068], ["Ga", 0.3333, 0.6667, 0.2068], ["Ga", 0.3333, 0.1667, 0.2068], ["Ga", 0.5, 0.5, 0.2068], ["Ga", 0.6667, 0.8333, 0.2068], ["Ga", 0.5, 0.0, 0.2068], ["Ga", 0.6667, 0.3333, 0.2068], ["Ga", 0.8333, 0.6667, 0.2068], ["Ga", 0.8333, 0.1667, 0.2068], ["N", 0.1667, 0.6667, 0.2195], ["N", 0.3333, 1.0, 0.2195], ["N", 0.1667, 0.1667, 0.2195], ["N", 0.3333, 0.5, 0.2195], ["N", 0.5, 0.8333, 0.2195], ["N", 0.5, 0.3333, 0.2195], ["N", 0.6667, 0.6667, 0.2195], ["N", 0.8333, 1.0, 0.2195], ["N", 0.6667, 0.1667, 0.2195], ["N", 0.8333, 0.5, 0.2195], ["N", 0.0, 0.8333, 0.2195], ["N", 1.0, 0.3333, 0.2195], ["H", 0.3333, 1.0, 0.2398], ["H", 0.1667, 0.1667, 0.2398], ["H", 0.3333, 0.5, 0.2398], ["H", 0.5, 0.8333, 0.2398], ["H", 0.6667, 0.6667, 0.2398], ["H", 0.6667, 0.1667, 0.2398], ["H", 0.8333, 0.5, 0.2398], ["H", 0.0, 0.8333, 0.2398], ["H", 1.0, 0.3333, 0.2398], ["O", 0.3454, 0.6689, 0.5958], ["Ga", 0.3103, 0.3872, 0.7086], ["O", 0.0158, 0.7016, 0.6501], ["Ga", 0.6537, 0.4702, 0.6101], ["O", 0.9772, 0.4381, 0.8707], ["O", 0.5918, 0.7314, 0.6619], ["O", 0.2391, 0.4197, 0.679], ["O", 0.1991, 0.8324, 0.6969], ["Ga", 0.9443, 0.0221, 0.9251], ["O", 0.3819, 0.0062, 0.773], ["O", 0.9797, 0.5002, 0.9631], ["O", 0.1757, 0.6133, 0.7373], ["Ba", 0.5272, 0.5087, 0.7608], ["O", 0.9232, 0.8745, 0.9029], ["Ga", 0.9174, 0.8624, 0.7661], ["Ga", 0.9837, 0.1631, 0.72], ["O", 0.6999, 0.5472, 0.6937], ["Ga", 0.0644, 0.3069, 0.6646], ["O", 0.7204, 0.4468, 0.8495], ["O", 0.7119, 0.8374, 0.864], ["O", 0.5354, 0.5035, 0.8801], ["O", 0.2053, 0.4139, 0.8792], ["O", 0.1339, 0.3492, 0.8313], ["O", 0.0012, 0.1407, 0.8936], ["O", 0.2811, 0.2004, 0.8609], ["Ga", 0.8057, 0.3146, 0.7567], ["O", 0.5556, 0.8945, 0.7473], ["Ga", 0.0735, 0.8429, 0.8994], ["O", 0.0317, 0.0511, 0.9581], ["O", 0.9769, 0.3886, 0.7732], ["O", 0.6848, 0.1751, 0.7799], ["Ba", 0.2492, 0.0351, 0.7285], ["O", 0.199, 0.3375, 0.9609], ["O", 0.3536, 0.1706, 0.9654], ["O", 0.8342, 0.214, 0.7296], ["O", 0.2455, 0.916, 0.8796], ["O", 0.47, 0.9701, 0.5957], ["Ga", 0.1443, 0.4557, 0.7539], ["Ba", 0.439, 0.1774, 0.8147], ["O", 0.5426, 0.4109, 0.6432], ["Ba", 0.9037, 0.1512, 0.7991], ["O", 0.3332, 0.2944, 0.9167], ["O", 0.0376, 0.8149, 0.7531], ["Ba", 0.7527, 0.8367, 0.6138], ["Ga", 0.3133, 0.1238, 0.8905], ["Ga", 0.3678, 0.4471, 0.8957], ["O", 0.6228, 0.3107, 0.5933], ["Ga", 0.6053, 0.3827, 0.879], ["O", 0.5465, 0.5422, 0.5948], ["Ba", 0.972, 0.6309, 0.7128], ["Ga", 0.7312, 0.9155, 0.6751], ["O", 0.7244, 0.7528, 0.7626], ["Ga", 0.3197, 0.8082, 0.6095], ["O", 0.3333, 0.8355, 0.6454], ["Ba", 0.3919, 0.7735, 0.6994], ["O", 0.5331, 0.0161, 0.9613], ["O", 0.456, 0.4231, 0.8102], ["Ga", 0.183, 0.8421, 0.6605], ["Ga", 0.6089, 0.6461, 0.6926], ["O", 0.4546, 0.5728, 0.7147], ["O", 0.0583, 0.6896, 0.9168], ["Ga", 0.0663, 0.0428, 0.6661], ["O", 0.9831, 0.7212, 0.8653], ["Ga", 0.2704, 0.3644, 0.8057], ["Ga", 0.6996, 0.4536, 0.6632], ["Ga", 0.8772, 0.9678, 0.8738], ["O", 0.1881, 0.9201, 0.8226], ["Ba", 0.9948, 0.3676, 0.9212], ["O", 0.8321, 0.6539, 0.5959], ["O", 0.8804, 0.9335, 0.6567], ["Ga", 0.3551, 0.514, 0.9523], ["Ba", 0.4668, 0.1367, 0.6319], ["O", 0.4229, 0.3109, 0.7191], ["Ba", 0.2097, 0.7497, 0.7823], ["O", 0.8362, 0.6611, 0.962], ["O", 0.994, 0.0, 0.5945], ["O", 0.7616, 0.4648, 0.9029], ["O", 0.1146, 0.1963, 0.6432], ["Ga", 0.1378, 0.1599, 0.6081], ["Ga", 0.1626, 0.8, 0.8501], ["O", 0.1892, 0.1713, 0.7992], ["O", 0.3208, 0.6476, 0.9658], ["Ga", 0.7103, 0.8835, 0.7417], ["O", 0.9014, 0.0222, 0.7489], ["Ga", 0.1386, 0.4936, 0.8525], ["O", 0.0012, 0.0632, 0.8453], ["O", 0.2082, 0.6693, 0.8389], ["O", 0.5534, 0.1334, 0.7231], ["O", 0.0339, 0.41, 0.6414], ["O", 0.2076, 0.0171, 0.6546], ["Ga", 0.9698, 0.6293, 0.6166], ["Ba", 0.5867, 0.3054, 0.9417], ["Ga", 0.9784, 0.3382, 0.6087], ["O", 0.5079, 0.5013, 0.9636], ["O", 0.3063, 0.1843, 0.5968], ["O", 0.5053, 0.2033, 0.8921], ["O", 0.191, 0.0262, 0.9183], ["Ba", 0.6797, 0.6532, 0.8332], ["O", 0.1534, 0.3198, 0.7326], ["Ba", 0.3583, 0.499, 0.631], ["O", 0.7232, 0.8279, 0.7077], ["Ga", 0.5456, 0.051, 0.7566], ["Ga", 0.596, 0.3204, 0.7163], ["O", 0.1399, 0.3241, 0.5948], ["Ga", 0.7319, 0.1719, 0.6977], ["Ga", 0.8786, 0.5292, 0.8723], ["O", 0.6717, 0.8427, 0.965], ["O", 0.7653, 0.9908, 0.9204], ["O", 0.3898, 0.5871, 0.9186], ["O", 0.916, 0.1909, 0.686], ["Ga", 0.0853, 0.008, 0.8184], ["O", 0.8384, 0.1722, 0.5964], ["O", 0.9186, 0.899, 0.8016], ["Ga", 0.133, 0.2319, 0.8629], ["O", 0.6912, 0.3101, 0.6853], ["O", 0.1616, 0.8171, 0.9647], ["Ba", 0.3368, 0.8229, 0.9292], ["O", 0.2773, 0.484, 0.7794], ["Ga", 0.9992, 0.6684, 0.9514], ["Ba", 0.6749, 0.6956, 0.9225], ["Ga", 0.2225, 0.1746, 0.9445], ["O", 0.1495, 0.7896, 0.597], ["O", 0.6355, 0.0078, 0.6795], ["O", 0.9888, 0.4979, 0.5939], ["O", 0.7249, 0.4153, 0.7436], ["O", 0.0871, 0.0963, 0.7013], ["O", 0.8311, 0.1838, 0.9631], ["Ga", 0.6948, 0.0087, 0.9522], ["O", 0.7982, 0.4811, 0.633]]}, "structure_after_r2scan": {"lattice_angstrom": [[9.567, 5.524, 0.0], [-9.567, 5.524, 0.0], [0.0, 0.0, 50.242]], "sites_fractional": [["Ga", 0.9976, 0.5008, 0.5574], ["Ga", 0.1628, 0.8284, 0.5604], ["Ga", 0.9991, 0.9971, 0.558], ["Ga", 0.1627, 0.3318, 0.5577], ["Ga", 0.3302, 0.6611, 0.5593], ["Ga", 0.3296, 0.1682, 0.5605], ["Ga", 0.5016, 0.4995, 0.5597], ["Ga", 0.6624, 0.8319, 0.5492], ["Ga", 0.4943, 0.9977, 0.56], ["Ga", 0.6595, 0.3262, 0.5583], ["Ga", 0.8337, 0.6623, 0.5588], ["Ga", 0.8302, 0.1673, 0.5602], ["N", 0.1668, 0.6655, 0.5454], ["N", 0.3276, 0.9992, 0.547], ["N", 0.1629, 0.1652, 0.5454], ["N", 0.3338, 0.4976, 0.5464], ["N", 0.4944, 0.8307, 0.5451], ["N", 0.4944, 0.3321, 0.5455], ["N", 0.6686, 0.6665, 0.5452], ["N", 0.8318, 0.0005, 0.5457], ["N", 0.6621, 0.1603, 0.5461], ["N", 0.828, 0.4954, 0.5453], ["N", 0.9984, 0.8296, 0.5461], ["N", 0.9966, 0.3326, 0.5454], ["Ga", 0.1667, 0.6669, 0.5071], ["Ga", 0.3319, 0.0003, 0.508], ["Ga", 0.1675, 0.1671, 0.507], ["Ga", 0.3336, 0.4997, 0.5074], ["Ga", 0.4962, 0.8334, 0.506], ["Ga", 0.4985, 0.3325, 0.5072], ["Ga", 0.6671, 0.6637, 0.506], ["Ga", 0.8361, 0.0033, 0.5062], ["Ga", 0.666, 0.1657, 0.5074], ["Ga", 0.8325, 0.4989, 0.5069], ["Ga", 0.0006, 0.8326, 0.5072], ["Ga", 0.9997, 0.3335, 0.5069], ["N", 0.0, 0.5, 0.494], ["N", 0.1667, 0.8333, 0.494], ["N", 0.0, 0.0, 0.494], ["N", 0.1667, 0.3333, 0.494], ["N", 0.3333, 0.6667, 0.494], ["N", 0.3333, 0.1667, 0.494], ["N", 0.5, 0.5, 0.494], ["N", 0.6667, 0.8333, 0.494], ["N", 0.5, 0.0, 0.494], ["N", 0.6667, 0.3333, 0.494], ["N", 0.8333, 0.6667, 0.494], ["N", 0.8333, 0.1667, 0.494], ["Ga", 0.0, 0.5, 0.4551], ["Ga", 0.1667, 0.8333, 0.4551], ["Ga", 0.0, 0.0, 0.4551], ["Ga", 0.1667, 0.3333, 0.4551], ["Ga", 0.3333, 0.6667, 0.4551], ["Ga", 0.3333, 0.1667, 0.4551], ["Ga", 0.5, 0.5, 0.4551], ["Ga", 0.6667, 0.8333, 0.4551], ["Ga", 0.5, 0.0, 0.4551], ["Ga", 0.6667, 0.3333, 0.4551], ["Ga", 0.8333, 0.6667, 0.4551], ["Ga", 0.8333, 0.1667, 0.4551], ["N", 0.1667, 0.6667, 0.4423], ["N", 0.3333, 1.0, 0.4423], ["N", 0.1667, 0.1667, 0.4423], ["N", 0.3333, 0.5, 0.4423], ["N", 0.5, 0.8333, 0.4423], ["N", 0.5, 0.3333, 0.4423], ["N", 0.6667, 0.6667, 0.4423], ["N", 0.8333, 1.0, 0.4423], ["N", 0.6667, 0.1667, 0.4423], ["N", 0.8333, 0.5, 0.4423], ["N", 0.0, 0.8333, 0.4423], ["N", 1.0, 0.3333, 0.4423], ["Ga", 0.1667, 0.6667, 0.4034], ["Ga", 0.3333, 1.0, 0.4034], ["Ga", 0.1667, 0.1667, 0.4034], ["Ga", 0.3333, 0.5, 0.4034], ["Ga", 0.5, 0.8333, 0.4034], ["Ga", 0.5, 0.3333, 0.4034], ["Ga", 0.6667, 0.6667, 0.4034], ["Ga", 0.8333, 1.0, 0.4034], ["Ga", 0.6667, 0.1667, 0.4034], ["Ga", 0.8333, 0.5, 0.4034], ["Ga", 0.0, 0.8333, 0.4034], ["Ga", 1.0, 0.3333, 0.4034], ["N", 0.0, 0.5, 0.3906], ["N", 0.1667, 0.8333, 0.3906], ["N", 0.0, 0.0, 0.3906], ["N", 0.1667, 0.3333, 0.3906], ["N", 0.3333, 0.6667, 0.3906], ["N", 0.3333, 0.1667, 0.3906], ["N", 0.5, 0.5, 0.3906], ["N", 0.6667, 0.8333, 0.3906], ["N", 0.5, 0.0, 0.3906], ["N", 0.6667, 0.3333, 0.3906], ["N", 0.8333, 0.6667, 0.3906], ["N", 0.8333, 0.1667, 0.3906], ["Ga", 0.0, 0.5, 0.3517], ["Ga", 0.1667, 0.8333, 0.3517], ["Ga", 0.0, 0.0, 0.3517], ["Ga", 0.1667, 0.3333, 0.3517], ["Ga", 0.3333, 0.6667, 0.3517], ["Ga", 0.3333, 0.1667, 0.3517], ["Ga", 0.5, 0.5, 0.3517], ["Ga", 0.6667, 0.8333, 0.3517], ["Ga", 0.5, 0.0, 0.3517], ["Ga", 0.6667, 0.3333, 0.3517], ["Ga", 0.8333, 0.6667, 0.3517], ["Ga", 0.8333, 0.1667, 0.3517], ["N", 0.1667, 0.6667, 0.3389], ["N", 0.3333, 1.0, 0.3389], ["N", 0.1667, 0.1667, 0.3389], ["N", 0.3333, 0.5, 0.3389], ["N", 0.5, 0.8333, 0.3389], ["N", 0.5, 0.3333, 0.3389], ["N", 0.6667, 0.6667, 0.3389], ["N", 0.8333, 1.0, 0.3389], ["N", 0.6667, 0.1667, 0.3389], ["N", 0.8333, 0.5, 0.3389], ["N", 0.0, 0.8333, 0.3389], ["N", 1.0, 0.3333, 0.3389], ["H", 0.3333, 1.0, 0.3186], ["H", 0.1667, 0.1667, 0.3186], ["H", 0.3333, 0.5, 0.3186], ["H", 0.5, 0.8333, 0.3186], ["H", 0.6667, 0.6667, 0.3186], ["H", 0.6667, 0.1667, 0.3186], ["H", 0.8333, 0.5, 0.3186], ["H", 0.0, 0.8333, 0.3186], ["H", 1.0, 0.3333, 0.3186], ["Ga", 0.0043, 0.5021, 0.9991], ["Ga", 0.1694, 0.8349, 0.0001], ["Ga", 0.0021, 0.0055, 0.9968], ["Ga", 0.1724, 0.3347, 0.9985], ["Ga", 0.3326, 0.6674, 0.0014], ["Ga", 0.3354, 0.1648, 0.001], ["Ga", 0.5059, 0.5033, 0.0001], ["Ga", 0.6666, 0.8326, 0.0007], ["Ga", 0.5022, 0.0001, 0.9982], ["Ga", 0.6722, 0.3365, 0.0094], ["Ga", 0.8344, 0.6712, 0.9986], ["Ga", 0.8403, 0.174, 0.9991], ["N", 0.1658, 0.6668, 0.0137], ["N", 0.3383, 0.9999, 0.0128], ["N", 0.1679, 0.167, 0.012], ["N", 0.3368, 0.4991, 0.013], ["N", 0.5009, 0.8359, 0.0131], ["N", 0.5028, 0.3349, 0.0135], ["N", 0.6702, 0.6682, 0.0131], ["N", 0.8378, 0.0047, 0.0118], ["N", 0.6693, 0.1667, 0.0131], ["N", 0.8384, 0.5056, 0.0133], ["N", 0.0014, 0.8397, 0.0115], ["N", 0.007, 0.3371, 0.0119], ["Ga", 0.1666, 0.6668, 0.0518], ["Ga", 0.3341, 0.9991, 0.0514], ["Ga", 0.1653, 0.1663, 0.051], ["Ga", 0.3331, 0.4995, 0.0515], ["Ga", 0.4999, 0.8336, 0.0515], ["Ga", 0.4979, 0.3338, 0.0527], ["Ga", 0.6675, 0.667, 0.0516], ["Ga", 0.835, 0.0006, 0.0509], ["Ga", 0.6666, 0.1632, 0.0524], ["Ga", 0.8373, 0.5042, 0.0525], ["Ga", 0.0003, 0.8353, 0.0507], ["Ga", 0.0016, 0.3342, 0.051], ["N", 0.0, 0.5, 0.0644], ["N", 0.1667, 0.8333, 0.0644], ["N", 0.0, 0.0, 0.0644], ["N", 0.1667, 0.3333, 0.0644], ["N", 0.3333, 0.6667, 0.0644], ["N", 0.3333, 0.1667, 0.0644], ["N", 0.5, 0.5, 0.0644], ["N", 0.6667, 0.8333, 0.0644], ["N", 0.5, 0.0, 0.0644], ["N", 0.6667, 0.3333, 0.0644], ["N", 0.8333, 0.6667, 0.0644], ["N", 0.8333, 0.1667, 0.0644], ["Ga", 0.0, 0.5, 0.1034], ["Ga", 0.1667, 0.8333, 0.1034], ["Ga", 0.0, 0.0, 0.1034], ["Ga", 0.1667, 0.3333, 0.1034], ["Ga", 0.3333, 0.6667, 0.1034], ["Ga", 0.3333, 0.1667, 0.1034], ["Ga", 0.5, 0.5, 0.1034], ["Ga", 0.6667, 0.8333, 0.1034], ["Ga", 0.5, 0.0, 0.1034], ["Ga", 0.6667, 0.3333, 0.1034], ["Ga", 0.8333, 0.6667, 0.1034], ["Ga", 0.8333, 0.1667, 0.1034], ["N", 0.1667, 0.6667, 0.1161], ["N", 0.3333, 1.0, 0.1161], ["N", 0.1667, 0.1667, 0.1161], ["N", 0.3333, 0.5, 0.1161], ["N", 0.5, 0.8333, 0.1161], ["N", 0.5, 0.3333, 0.1161], ["N", 0.6667, 0.6667, 0.1161], ["N", 0.8333, 1.0, 0.1161], ["N", 0.6667, 0.1667, 0.1161], ["N", 0.8333, 0.5, 0.1161], ["N", 0.0, 0.8333, 0.1161], ["N", 1.0, 0.3333, 0.1161], ["Ga", 0.1667, 0.6667, 0.1551], ["Ga", 0.3333, 1.0, 0.1551], ["Ga", 0.1667, 0.1667, 0.1551], ["Ga", 0.3333, 0.5, 0.1551], ["Ga", 0.5, 0.8333, 0.1551], ["Ga", 0.5, 0.3333, 0.1551], ["Ga", 0.6667, 0.6667, 0.1551], ["Ga", 0.8333, 1.0, 0.1551], ["Ga", 0.6667, 0.1667, 0.1551], ["Ga", 0.8333, 0.5, 0.1551], ["Ga", 0.0, 0.8333, 0.1551], ["Ga", 1.0, 0.3333, 0.1551], ["N", 0.0, 0.5, 0.1678], ["N", 0.1667, 0.8333, 0.1678], ["N", 0.0, 0.0, 0.1678], ["N", 0.1667, 0.3333, 0.1678], ["N", 0.3333, 0.6667, 0.1678], ["N", 0.3333, 0.1667, 0.1678], ["N", 0.5, 0.5, 0.1678], ["N", 0.6667, 0.8333, 0.1678], ["N", 0.5, 0.0, 0.1678], ["N", 0.6667, 0.3333, 0.1678], ["N", 0.8333, 0.6667, 0.1678], ["N", 0.8333, 0.1667, 0.1678], ["Ga", 0.0, 0.5, 0.2068], ["Ga", 0.1667, 0.8333, 0.2068], ["Ga", 0.0, 0.0, 0.2068], ["Ga", 0.1667, 0.3333, 0.2068], ["Ga", 0.3333, 0.6667, 0.2068], ["Ga", 0.3333, 0.1667, 0.2068], ["Ga", 0.5, 0.5, 0.2068], ["Ga", 0.6667, 0.8333, 0.2068], ["Ga", 0.5, 0.0, 0.2068], ["Ga", 0.6667, 0.3333, 0.2068], ["Ga", 0.8333, 0.6667, 0.2068], ["Ga", 0.8333, 0.1667, 0.2068], ["N", 0.1667, 0.6667, 0.2195], ["N", 0.3333, 1.0, 0.2195], ["N", 0.1667, 0.1667, 0.2195], ["N", 0.3333, 0.5, 0.2195], ["N", 0.5, 0.8333, 0.2195], ["N", 0.5, 0.3333, 0.2195], ["N", 0.6667, 0.6667, 0.2195], ["N", 0.8333, 1.0, 0.2195], ["N", 0.6667, 0.1667, 0.2195], ["N", 0.8333, 0.5, 0.2195], ["N", 0.0, 0.8333, 0.2195], ["N", 1.0, 0.3333, 0.2195], ["H", 0.3333, 1.0, 0.2398], ["H", 0.1667, 0.1667, 0.2398], ["H", 0.3333, 0.5, 0.2398], ["H", 0.5, 0.8333, 0.2398], ["H", 0.6667, 0.6667, 0.2398], ["H", 0.6667, 0.1667, 0.2398], ["H", 0.8333, 0.5, 0.2398], ["H", 0.0, 0.8333, 0.2398], ["H", 1.0, 0.3333, 0.2398], ["O", 0.3432, 0.6647, 0.5956], ["Ga", 0.3043, 0.3701, 0.71], ["O", 0.014, 0.7027, 0.6495], ["Ga", 0.6527, 0.4643, 0.6107], ["O", 0.9781, 0.4407, 0.8725], ["O", 0.5888, 0.7111, 0.664], ["O", 0.2394, 0.4055, 0.6798], ["O", 0.1942, 0.8145, 0.6978], ["Ga", 0.9405, 0.0194, 0.9254], ["O", 0.3779, 0.997, 0.773], ["O", 0.9804, 0.4999, 0.9631], ["O", 0.175, 0.6041, 0.7391], ["Ba", 0.525, 0.4901, 0.7619], ["O", 0.9202, 0.8723, 0.9031], ["Ga", 0.9135, 0.8498, 0.7679], ["Ga", 0.9795, 0.1526, 0.7212], ["O", 0.6912, 0.5226, 0.6952], ["Ga", 0.0646, 0.2986, 0.6651], ["O", 0.7257, 0.45, 0.8503], ["O", 0.7083, 0.8391, 0.8631], ["O", 0.5333, 0.503, 0.8796], ["O", 0.2032, 0.41, 0.8802], ["O", 0.1306, 0.3431, 0.8324], ["O", 0.9972, 0.1388, 0.8942], ["O", 0.2786, 0.1961, 0.8613], ["Ga", 0.802, 0.3001, 0.7576], ["O", 0.5525, 0.8817, 0.7487], ["Ga", 0.0729, 0.8435, 0.8997], ["O", 0.0301, 0.0509, 0.9582], ["O", 0.9734, 0.376, 0.7739], ["O", 0.6802, 0.1624, 0.781], ["Ba", 0.2448, 0.0196, 0.7286], ["O", 0.1985, 0.3368, 0.9608], ["O", 0.352, 0.1689, 0.9653], ["O", 0.8278, 0.1945, 0.731], ["O", 0.2484, 0.9149, 0.8806], ["O", 0.4656, 0.9666, 0.5955], ["Ga", 0.1434, 0.4456, 0.7555], ["Ba", 0.4369, 0.166, 0.8154], ["O", 0.5428, 0.4038, 0.6435], ["Ba", 0.9011, 0.1385, 0.7996], ["O", 0.3361, 0.2947, 0.917], ["O", 0.0324, 0.8005, 0.7548], ["Ba", 0.7604, 0.8283, 0.6157], ["Ga", 0.3146, 0.1213, 0.8906], ["Ga", 0.3676, 0.4459, 0.8959], ["O", 0.6216, 0.3066, 0.5933], ["Ga", 0.606, 0.3847, 0.8791], ["O", 0.5455, 0.5369, 0.5952], ["Ba", 0.9672, 0.6197, 0.7156], ["Ga", 0.7277, 0.8919, 0.6777], ["O", 0.7191, 0.7379, 0.7655], ["Ga", 0.3169, 0.8035, 0.6094], ["O", 0.3309, 0.8257, 0.6455], ["Ba", 0.3872, 0.7573, 0.7019], ["O", 0.5304, 0.0138, 0.9611], ["O", 0.4543, 0.4113, 0.8114], ["Ga", 0.1827, 0.8323, 0.6616], ["Ga", 0.6018, 0.6237, 0.6946], ["O", 0.4486, 0.5549, 0.7168], ["O", 0.0571, 0.6885, 0.9167], ["Ga", 0.0661, 0.0337, 0.6673], ["O", 0.9854, 0.7239, 0.8659], ["Ga", 0.269, 0.3555, 0.8072], ["Ga", 0.698, 0.4387, 0.6635], ["Ga", 0.8731, 0.9643, 0.8742], ["O", 0.1909, 0.9165, 0.8237], ["Ba", 0.9958, 0.3646, 0.922], ["O", 0.8315, 0.6478, 0.5958], ["O", 0.8793, 0.9191, 0.659], ["Ga", 0.3552, 0.5131, 0.9523], ["Ba", 0.46, 0.13, 0.6321], ["O", 0.4181, 0.2935, 0.7196], ["Ba", 0.2063, 0.7421, 0.7835], ["O", 0.8385, 0.6638, 0.9622], ["O", 0.9927, 0.9967, 0.5944], ["O", 0.7585, 0.4689, 0.9039], ["O", 0.1075, 0.1822, 0.6435], ["Ga", 0.1371, 0.1559, 0.6083], ["Ga", 0.1656, 0.7974, 0.8513], ["O", 0.1859, 0.163, 0.8002], ["O", 0.32, 0.6459, 0.9658], ["Ga", 0.7055, 0.8669, 0.7436], ["O", 0.8971, 0.0059, 0.7501], ["Ga", 0.1359, 0.4882, 0.8535], ["O", 0.0004, 0.0571, 0.8464], ["O", 0.2076, 0.6643, 0.8399], ["O", 0.5506, 0.1201, 0.7236], ["O", 0.048, 0.4093, 0.6413], ["O", 0.2116, 0.011, 0.6576], ["Ga", 0.9691, 0.6249, 0.6166], ["Ba", 0.5846, 0.2977, 0.9415], ["Ga", 0.9837, 0.3376, 0.6089], ["O", 0.5079, 0.5004, 0.9636], ["O", 0.3035, 0.1759, 0.5968], ["O", 0.5071, 0.2037, 0.8918], ["O", 0.1881, 0.0266, 0.9181], ["Ba", 0.676, 0.65, 0.833], ["O", 0.149, 0.3088, 0.7339], ["Ba", 0.3608, 0.5023, 0.6322], ["O", 0.7192, 0.8035, 0.7102], ["Ga", 0.5425, 0.0392, 0.7572], ["Ga", 0.5931, 0.307, 0.7161], ["O", 0.1428, 0.321, 0.5948], ["Ga", 0.7283, 0.156, 0.6986], ["Ga", 0.8804, 0.5328, 0.874], ["O", 0.6688, 0.8402, 0.965], ["O", 0.7611, 0.9874, 0.9202], ["O", 0.3905, 0.5869, 0.9186], ["O", 0.9171, 0.1906, 0.6869], ["Ga", 0.0852, 0.0013, 0.8198], ["O", 0.8415, 0.174, 0.5963], ["O", 0.9185, 0.8898, 0.8034], ["Ga", 0.1304, 0.2272, 0.8638], ["O", 0.684, 0.2897, 0.6847], ["O", 0.1628, 0.8169, 0.9645], ["Ba", 0.3371, 0.8175, 0.9287], ["O", 0.2764, 0.4741, 0.7808], ["Ga", 0.9998, 0.668, 0.9514], ["Ba", 0.6752, 0.6891, 0.9231], ["Ga", 0.2213, 0.1739, 0.9443], ["O", 0.1482, 0.787, 0.5967], ["O", 0.6353, 0.9862, 0.6824], ["O", 0.9912, 0.4958, 0.5941], ["O", 0.7229, 0.4001, 0.7437], ["O", 0.0832, 0.0868, 0.7025], ["O", 0.8289, 0.1809, 0.9629], ["Ga", 0.692, 0.0059, 0.952], ["O", 0.7992, 0.4745, 0.6333]]}, "definitions": "The barrier for holes is the channel's valence edge less the insulator's, and that for electrons is the insulator's conduction edge less the channel's. By our own rule, the glass's valence edge passes over one filled level for every 20 anions, which in oxides usually puts it 0.2 to 0.7 eV under the highest, and with nitrogen can put it further. Its conduction edge passes over up to as many empty levels that are spread over fewer than ten atoms.", "run_times": ["r²SCAN and HSE06 on the channel's crystal (4 atoms): 11 s on 16 vCPUs (Intel Xeon).", "melt, quench and vibrations of the glass with PET-MAD, 6 runs (113 atoms): 2,467 to 2,678 s each on 4 vCPUs (AMD EPYC).", "r²SCAN relaxation of the glass in the DFT code, 6 runs (113 atoms): 236 to 598 s each on 16 vCPUs (AMD EPYC, Intel Xeon).", "levels of the glass in the DFT code, once with HSE06 and twice with dielectric-dependent PBE0, 6 runs (113 atoms): 511 to 1,018 s each on 16 vCPUs (AMD EPYC, Intel Xeon).", "melt and quench of the insulator on the channel with PET-MAD, 10 runs (297 atoms): 653 to 1,509 s each on 16 vCPUs (AMD EPYC).", "r²SCAN relaxation of the stack in the DFT code, 10 runs (387 atoms): 439 to 1,197 s each on 16 vCPUs (Intel Xeon)."]}